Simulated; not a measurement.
{"formula": "ScRuSbO6", "space_group": "P4_2nm", "property": "magnetic ordering temperature, exchange couplings and magnons", "method": {"name": "r²SCAN fit to collinear orders' energies, with a classical Monte Carlo", "program": "The DFT code and UppASD 6.0.2", "known_error": "On insulators in our tests, it came within a quarter of the measured ordering temperature for 8 of 17, and was mostly too high."}, "notes": ["The couplings are from the energies of collinear orders, with the relaxed crystal held. 12 runs were made, in cells of up to 36 atoms. The k-meshes have 50 to 100 points.", "The magnons are from linear spin-wave theory without anisotropy.", "The Curie–Weiss temperature is much rougher than an ordering temperature, and can have the wrong sign where couplings compete.", "A coupling's neighbours are the number of such pairs that an atom of its first site has, on average.", "With the same couplings, quantum spins S would have mean-field and Curie–Weiss temperatures (S + 1)/S times as large as these classical ones.", "The values leave out spin–orbit coupling.", "The remaining notes are on the crystal's structure and ground state.", "The magnetic orders were compared without spin–orbit coupling, which is strong on Ru, and can change which is lowest.", "r²SCAN can choose the wrong magnetic order, or give one to a crystal that really has none."], "caution": "Some of these results are doubtful; see the notes after them.", "values": {"neel_temperature_K": 5.3, "mean_field_temperature_K": 13, "curie_weiss_temperature_K": -41, "model_keeps_the_order": true, "magnon_bandwidth_meV": 5.1, "fastest_magnon_speed_km_per_s": 1.9, "slowest_magnon_speed_km_per_s": 1.4, "mean_spins_with_what_they_induce_μB": {"Ru": 2.0}, "chief_couplings": [{"pair": "Ru–Ru", "distance_Å": 4.68, "neighbours": 4, "spins": "opposed", "J_meV": -1.0}, {"pair": "Ru–Ru", "distance_Å": 5.75, "neighbours": 4, "spins": "opposed", "J_meV": -0.74}, {"pair": "Ru–Ru", "distance_Å": 5.75, "neighbours": 4, "spins": "parallel", "J_meV": -0.47}, {"pair": "Ru–Ru", "distance_Å": 6.62, "neighbours": 2, "spins": "parallel", "J_meV": -0.85}]}, "structure": {"cell": {"a": 4.679, "c": 9.415}, "sites": [["Sc", "2a", 0, 0, 0], ["Ru", "2a", 0, 0, 0.3304], ["Sb", "2a", 0, 0, 0.664], ["O", "4c", 0.1866, 0.1866, 0.4956], ["O", "4c", 0.2004, 0.2004, 0.1661], ["O", "4c", 0.2017, 0.2017, 0.8235]], "relaxed_in": "r²SCAN", "starting_structure": "a calculated one from the Alexandria database"}, "ground_state": {"method": "r²SCAN", "program": "dft", "energy_above_hull_meV_per_atom": 39, "magnetic_order": "antiferromagnetic"}, "notes_on_the_results": {"notes": ["They are fitted to E = −Σ J e·e over pairs of unit vectors, so a positive J favours parallel spins. There are 4 couplings, out to 6.6 Å, which take in those of longer bonds. The fit has no separate term for one bond within that reach, at 6.62 Å, so its coupling is either missing or taken in by others. The fit misses the energies by 0.01 meV per spin, where those energies span 7.0 meV per spin.", "All of one atom's couplings add up to: Ru +3.37 meV. In such a sum each counts as positive where it favours this order. In the model, parallel spins lie 7.0 meV per spin above this order, with the structure held.", "In the model this order is stable against every small turn, so no spiral, canting or other order lies lower.", "Couplings that oppose this order cancel 52% of those that favour it. The Monte Carlo's figure is sensitive to errors in that share.", "The remaining notes are on the crystal's structure and ground state.", "Without a U, the gap in r²SCAN of a compound with moments on an open d shell can be several times too narrow."]}, "run_times": {"this_property": ["r²SCAN single point, 10 runs (36 atoms, spin-polarised): from 15 s (50 k-points) to 43 s (54 k-points) on 16 vCPUs (AMD EPYC), summing to 4.2 min.", "r²SCAN single point, 2 runs (18 atoms, 100 k-points, spin-polarised): 29 to 47 s each on 4 vCPUs (AMD EPYC).", "UppASD, classical Heisenberg Monte Carlo temperature scan with the model's ground state and spin waves (4 spins and 28 couplings per cell, supercells of some thousands of spins): 37 s on 16 vCPUs (AMD EPYC).", "Together these used 81 vCPU-minutes."]}}